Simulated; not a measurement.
{"material": "amorphous Sn₅₁Zn₄₉ oxide", "family": "amorphous oxide semiconductors", "design": {"base": "Sn", "second": "Zn", "second_percent": 49, "third": null, "third_percent": 0, "fourth": null, "fourth_percent": 0}, "nominal_atomic_percent": {"O": 60.16, "Sn": 20.32, "Zn": 19.52}, "method": "One cell of this glass, which learned potentials quenched from the melt and DFT then relaxed. One cell's values scatter about the glass's. Springs kept the hot anions from pairing. So fast a quench leaves more disorder than a real glass has, and the composition may really crystallise or unmix. VASP then calculated the cells in r²SCAN+rVV10 at one k-point, without spin. A cell counts as relaxed if no force is over 0.15 eV/Å. A learned potential proposes how the ions follow a strain or a field, and directions in which it slides are pinned. That can leave one cell's modulus a fifth too high. The moduli are Voigt's averages, an upper bound. Neighbours are counted within 1.32 times the cation's usual distance to its three nearest anions, and their means are over the cations. The mean bond length averages each kind of bond's median. The formation energy is from the elements' crystals and molecules, whose runs had their own cutoff and k-meshes, with no correction. The electrons' responses are plain r²SCAN's. ε∞ is from our DFT code, by perturbation theory on a 3×3×3 mesh, with the cells as VASP had relaxed them. The ions' part of κ is VASP's, with Born charges from a finite field at one k-point. The spectrum is VASP's, of independent electrons on a 3×3×3 mesh, with the empty bands raised by HSE06's shift. Tauc's line is fitted where α is 30,000 to 200,000 per cm, and no gap is given where it ends well below the cells' lowest transitions. The index is at 633 nm, from our DFT code's ε∞, with that spectrum's dispersion.", "check_against_measurements": {"summary": "Against measurements on dense films and bulk glasses of oxides and oxynitrides, this method's mean error, and its root-mean-square error in a change, were: density 1% low and 5% (45 cases); Young's modulus 18% low and 21% (29 cases); index 1% high and 3% (34 cases); dielectric constant κ 3% low and 37% (76 cases); Tauc gap 13% low and 23% (31 cases, and 1 with no value). Over amorphous materials of all sorts, they were 1% high and 2% for 50 bond lengths, and 1% high and 13% for 53 coordination numbers. No formation energy or thermal conductivity was compared. Those cases had ε∞ from VASP's finite field at one k-point, so the index and κ with our DFT code's ε∞ haven't been compared with measurements.", "properties": {"density": {"bar": "met", "least_change_taken_as_resolved": "12%"}, "Young's modulus": {"bar": "missed, with an error in a change of 21% (23% among films), against a bar of 11% and 64% for predicting no change", "least_change_taken_as_resolved": "26%"}, "refractive index": {"bar": "missed, with an error in a change of 4.1% among films, against a bar of 3.5% and 19% for predicting no change", "least_change_taken_as_resolved": "7%"}, "dielectric constant κ": {"bar": "missed, with an error in a change of 37% (45% among films), against a bar of 15% and 90% for predicting no change", "least_change_taken_as_resolved": "57%"}, "mean bond length": {"bar": "missed, with an error in a change of 2.7% among films, against a bar of 2% and 22% for predicting no change", "least_change_taken_as_resolved": "4%"}, "mean coordination number": {"bar": "missed, with an error in a change of 13% (15% among films), against a bar of 10% and 69% for predicting no change", "least_change_taken_as_resolved": "17%"}}}, "atoms_in_the_cell": {"O": 59, "Sn": 20, "Zn": 19}, "density_g_per_cm3": 6.164, "youngs_modulus_gpa": 121.008, "mean_coordination": 5.103, "mean_bond_length_angstrom": 2.036, "formation_energy_ev_per_atom": -1.7, "static_dielectric_constant": 13.093, "refractive_index": 2.105, "bulk_modulus_gpa": 105.916, "shear_modulus_gpa": 46.201, "electronic_dielectric_constant": 4.197, "hse06_gap_between_levels_at_gamma_ev": 2.373, "failures": [], "structure_from_the_learned_potential": {"cubic_cell_side_angstrom": 10.72, "positions_angstrom": {"O": [[8.234, 2.943, 4.097], [3.972, 7.928, 0.207], [5.477, 8.902, 8.786], [5.373, 2.557, 4.73], [1.265, 1.078, 2.171], [1.086, 6.58, 2.84], [6.291, 4.714, 2.728], [9.007, 9.678, 0.029], [4.411, 8.716, 5.976], [7.821, 10.44, 7.851], [6.645, 1.689, 2.037], [8.72, 10.25, 2.859], [10.429, 3.812, 6.05], [9.44, 6.837, 0.475], [5.597, 10.2, 3.823], [7.347, 7.689, 3.099], [7.977, 0.362, 5.191], [3.971, 0.265, 1.692], [0.224, 1.033, 10.18], [5.018, 0.63, 6.941], [6.515, 6.682, 10.614], [3.102, 10.598, 9.405], [10.322, 1.26, 7.69], [6.612, 9.483, 1.063], [9.275, 4.692, 8.581], [0.29, 1.346, 4.697], [10.638, 8.63, 6.055], [1.009, 3.724, 2.386], [8.055, 1.369, 10.156], [2.593, 2.085, 7.741], [3.173, 7.692, 8.075], [7.717, 5.444, 5.746], [0.234, 9.546, 8.914], [4.964, 5.781, 4.929], [1.376, 8.68, 1.067], [3.621, 8.391, 2.796], [7.611, 8.247, 5.867], [9.291, 1.978, 1.866], [4.551, 3.762, 7.188], [1.397, 5.961, 0.207], [3.67, 2.855, 2.659], [2.348, 2.811, 10.613], [2.087, 10.144, 7.001], [1.899, 4.61, 8.24], [10.342, 4.082, 0.151], [2.168, 6.382, 5.661], [5.491, 6.254, 7.638], [7.373, 2.865, 7.551], [4.944, 2.385, 9.792], [3.765, 5.548, 2.006], [2.565, 3.421, 5.161], [9.084, 4.95, 2.737], [1.591, 9.361, 4.107], [4.248, 5.145, 10.016], [3.24, 0.863, 4.512], [8.201, 7.297, 8.383], [0.171, 6.733, 7.878], [10.025, 6.413, 4.978], [7.256, 4.094, 0.197]], "Sn": [[3.529, 3.563, 8.952], [4.019, 9.764, 7.747], [7.725, 3.474, 2.046], [3.942, 2.142, 6.127], [0.456, 2.375, 0.85], [1.891, 2.274, 3.667], [7.37, 9.359, 4.22], [0.934, 7.551, 4.594], [9.201, 4.578, 4.75], [7.867, 0.26, 1.093], [9.218, 1.211, 3.881], [9.278, 0.109, 9.069], [4.037, 6.789, 6.349], [9.191, 7.169, 6.703], [2.653, 7.175, 1.495], [1.417, 0.639, 8.563], [0.34, 5.283, 9.25], [10.602, 5.548, 1.584], [4.969, 1.304, 3.179], [4.854, 7.043, 9.409]], "Zn": [[2.07, 10.052, 2.158], [6.825, 2.722, 9.498], [4.844, 9.172, 1.496], [0.766, 10.409, 5.582], [7.662, 7.82, 1.093], [5.576, 5.233, 0.904], [6.647, 6.244, 4.108], [9.372, 3.017, 7.561], [6.979, 1.085, 6.761], [10.572, 8.573, 10.715], [3.911, 1.091, 10.703], [3.715, 9.509, 4.382], [2.923, 4.068, 1.212], [1.486, 4.564, 6.318], [6.35, 4.508, 6.869], [1.265, 8.312, 7.792], [4.501, 4.366, 3.716], [7.052, 8.715, 7.768], [8.089, 5.801, 9.753]]}}, "structure_relaxed_by_dft": {"cubic_cell_side_angstrom": 10.71, "positions_angstrom": {"O": [[8.21, 2.942, 4.097], [3.974, 7.927, 0.219], [5.471, 8.904, 8.79], [5.375, 2.558, 4.731], [1.258, 1.08, 2.167], [1.089, 6.575, 2.84], [6.286, 4.71, 2.729], [9.017, 9.672, 0.044], [4.417, 8.708, 5.974], [7.805, 10.434, 7.859], [6.639, 1.684, 2.039], [8.711, 10.245, 2.865], [10.426, 3.796, 6.027], [9.446, 6.826, 0.473], [5.591, 10.192, 3.822], [7.357, 7.691, 3.09], [7.972, 0.365, 5.198], [3.961, 0.257, 1.699], [0.218, 1.046, 10.15], [5.009, 0.633, 6.928], [6.512, 6.677, 10.603], [3.097, 10.588, 9.399], [10.315, 1.243, 7.659], [6.605, 9.483, 1.04], [9.268, 4.674, 8.563], [0.284, 1.352, 4.683], [10.608, 8.625, 6.046], [1.006, 3.726, 2.387], [8.05, 1.367, 10.143], [2.59, 2.079, 7.731], [3.171, 7.672, 8.079], [7.723, 5.454, 5.747], [0.236, 9.528, 8.902], [4.972, 5.768, 4.937], [1.38, 8.675, 1.064], [3.621, 8.366, 2.816], [7.604, 8.243, 5.864], [9.283, 1.978, 1.866], [4.534, 3.778, 7.18], [1.409, 5.944, 0.211], [3.665, 2.85, 2.648], [2.345, 2.794, 10.603], [2.09, 10.127, 6.988], [1.889, 4.593, 8.238], [10.33, 4.075, 0.151], [2.175, 6.392, 5.658], [5.504, 6.256, 7.642], [7.362, 2.871, 7.533], [4.936, 2.377, 9.774], [3.768, 5.543, 2.011], [2.564, 3.433, 5.15], [9.08, 4.934, 2.728], [1.571, 9.365, 4.1], [4.239, 5.141, 10.009], [3.23, 0.867, 4.512], [8.209, 7.294, 8.383], [0.173, 6.713, 7.859], [10.026, 6.399, 4.962], [7.246, 4.093, 0.188]], "Sn": [[3.524, 3.56, 8.945], [4.018, 9.761, 7.745], [7.714, 3.472, 2.035], [3.934, 2.151, 6.121], [0.449, 2.369, 0.847], [1.887, 2.277, 3.662], [7.358, 9.355, 4.222], [0.933, 7.55, 4.587], [9.188, 4.572, 4.742], [7.866, 0.261, 1.09], [9.2, 1.22, 3.883], [9.276, 0.1, 9.062], [4.045, 6.782, 6.352], [9.177, 7.151, 6.688], [2.654, 7.168, 1.497], [1.416, 0.63, 8.547], [0.334, 5.28, 9.246], [10.601, 5.535, 1.589], [4.964, 1.305, 3.178], [4.849, 7.042, 9.409]], "Zn": [[2.067, 10.044, 2.166], [6.817, 2.72, 9.477], [4.853, 9.16, 1.523], [0.74, 10.41, 5.59], [7.667, 7.819, 1.076], [5.567, 5.238, 0.911], [6.638, 6.248, 4.089], [9.366, 2.998, 7.543], [6.963, 1.086, 6.763], [10.57, 8.545, 10.701], [3.892, 1.098, 10.707], [3.693, 9.507, 4.392], [2.925, 4.068, 1.203], [1.482, 4.574, 6.311], [6.345, 4.518, 6.857], [1.267, 8.291, 7.776], [4.494, 4.359, 3.716], [7.043, 8.701, 7.768], [8.07, 5.772, 9.735]]}}, "run_times": ["r²SCAN response to a field in our DFT code, 4 runs (98 to 100 atoms): 26 to 33 s each on one H100."]}